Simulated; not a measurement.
{"material": "amorphous Sc₀.₆Al₀.₄O₁.₅ on Si", "family": "amorphous insulators on silicon, germanium and other cubic channels", "design": {"channel": "Si", "host": "Sc", "guest": "Al", "share": 0.4, "nitrogen": 0}, "what": "one cell of amorphous Sc₀.₆Al₀.₄O₁.₅", "formula": "Al18Sc28O69", "method": "Quenched from the melt with the learned potential PET-MAD, which also gave the vibrations, and relaxed with its cell in r²SCAN (our DFT code). The gap with vibrations is from one snapshot, so its difference from the gap at rest is noisy. A gap is at Γ. It passes over one filled level for every 20 anions, and up to as many empty ones that are spread over fewer than ten atoms. Our DFT code is version 0.2.0, and VASP is version 6.6.1, in our patched build r10. PET-MAD gives forces in two ways, as the gradient of its energy and by a quicker direct prediction, which needn't agree with it. This cell was quenched with the gradient, and the glasses in the method's own check against measurements with the direct forces. The optical permittivity is from r²SCAN in VASP.", "check_against_measurements": {"summary": "This method failed its check, against internal photoemission from one group on 12 channels and photoemission from seven groups on silicon. Between channels, a change in the insulator's conduction edge over the channel's valence edge was 0.68 eV off (root mean square), where 0.5 was allowed and predicting no change gives 0.70. A change of insulator was 0.69 eV off for electrons, against 0.64, and 0.87 for holes, against 0.92. Without silica, both were about twice as far off as predicting no change. Against internal photoemission, the conduction edges of insulators other than silica lay 0.5 eV too low on silicon, on average, and 0.5 eV too high on germanium. Barriers for holes were 0.7 eV too high on average, and Al₂O₃'s and HfO₂'s on silicon 0.9 to 2.3 eV too high. Nine of the alloy channels weren't compared, SiGe among them. The channel's gap, which the barrier for electrons subtracts, is unchecked, as are the density, the permittivity and the bonds.", "properties": {}}, "caveats": ["By our own rule, a cell is partly crystallised if its cations' strongest Bragg peak is over half a perfect crystal's. Glassy ones have 0.15 to 0.4 of it, and some lie between.", "The hybrid's gaps of these glasses can miss those of real films by about 2 eV either way. Silica's is 9.9 eV against a measured 8.9 (Afanas'ev and Stesmans, 2000)."], "quench_ps": 13.8, "partly_crystallised": false, "density_g_cm3": 3.336, "optical_permittivity_zz": 3.474, "gap_ev": {"r2scan": 4.463, "hse06": 5.708, "dielectric_dependent_pbe0": 6.851, "dielectric_dependent_pbe0_with_vibrations": 6.324}, "cations": {"Al": {"anions_around": 4.444, "median_bond_angstrom": 1.795}, "Sc": {"anions_around": 5.786, "median_bond_angstrom": 2.105}}, "largest_force_left_ev_angstrom": 0.035, "structure_from_learned_potential": {"lattice_angstrom": [[11.24, 0.0, 0.0], [0.0, 11.24, 0.0], [0.0, 0.0, 11.24]], "sites_fractional": [["O", 0.916, 0.9378, 0.4649], ["Sc", 0.7456, 0.8693, 0.0795], ["Sc", 0.9793, 0.2529, 0.4238], ["O", 0.3641, 0.0551, 0.0882], ["O", 0.7521, 0.2518, 0.0915], ["O", 0.7877, 0.1495, 0.8464], ["O", 0.4907, 0.0428, 0.8911], ["Sc", 0.9316, 0.0003, 0.2965], ["O", 0.6297, 0.4117, 0.9106], ["O", 0.4191, 0.3633, 0.2746], ["O", 0.0615, 0.9843, 0.1753], ["O", 0.8063, 0.8712, 0.6489], ["O", 0.2215, 0.7458, 0.0059], ["O", 0.092, 0.1035, 0.3772], ["O", 0.2643, 0.6518, 0.8121], ["Sc", 0.4116, 0.7112, 0.7237], ["Sc", 0.5436, 0.8258, 0.4964], ["O", 0.2074, 0.7044, 0.3771], ["O", 0.0007, 0.1446, 0.983], ["Sc", 0.6417, 0.5963, 0.632], ["Sc", 0.3418, 0.5948, 0.4185], ["Al", 0.1837, 0.7996, 0.8531], ["Sc", 0.437, 0.9667, 0.2144], ["Sc", 0.5006, 0.3672, 0.4288], ["Al", 0.7434, 0.4154, 0.8072], ["O", 0.6414, 0.0341, 0.6836], ["Al", 0.1846, 0.054, 0.2522], ["Al", 0.3837, 0.1444, 0.9539], ["Al", 0.426, 0.506, 0.1948], ["O", 0.5007, 0.5825, 0.3171], ["O", 0.5515, 0.871, 0.1036], ["O", 0.2737, 0.5342, 0.2355], ["O", 0.6401, 0.4607, 0.5075], ["O", 0.8601, 0.6148, 0.344], ["O", 0.2478, 0.1034, 0.6776], ["Al", 0.1023, 0.3583, 0.6688], ["O", 0.6434, 0.9673, 0.4478], ["O", 0.5294, 0.4748, 0.0854], ["O", 0.8266, 0.0231, 0.0702], ["Sc", 0.509, 0.0974, 0.4507], ["O", 0.8685, 0.5197, 0.0759], ["Al", 0.8402, 0.1654, 0.9951], ["O", 0.783, 0.5532, 0.7359], ["O", 0.8466, 0.1909, 0.5834], ["Al", 0.6816, 0.8873, 0.7409], ["O", 0.8596, 0.3679, 0.8978], ["O", 0.4061, 0.671, 0.1275], ["O", 0.9468, 0.6969, 0.552], ["Sc", 0.7079, 0.4275, 0.0782], ["Sc", 0.8894, 0.6741, 0.1682], ["Al", 0.7373, 0.3202, 0.5457], ["Al", 0.2946, 0.9589, 0.6477], ["O", 0.8965, 0.794, 0.0308], ["O", 0.2357, 0.401, 0.7416], ["O", 0.174, 0.9164, 0.5511], ["Sc", 0.9956, 0.948, 0.019], ["O", 0.2325, 0.186, 0.9275], ["Al", 0.5233, 0.8932, 0.944], ["Sc", 0.775, 0.0256, 0.5486], ["O", 0.4739, 0.8204, 0.3238], ["O", 0.0628, 0.6328, 0.1807], ["Sc", 0.9711, 0.5267, 0.4589], ["Sc", 0.6868, 0.556, 0.3444], ["O", 0.6746, 0.8814, 0.8975], ["O", 0.305, 0.8624, 0.7628], ["Sc", 0.2827, 0.8519, 0.4256], ["Al", 0.356, 0.6634, 0.9743], ["O", 0.0569, 0.5301, 0.8704], ["O", 0.0266, 0.2572, 0.7597], ["O", 0.6825, 0.6777, 0.1862], ["O", 0.3283, 0.0921, 0.3441], ["O", 0.3885, 0.7252, 0.5357], ["Sc", 0.2359, 0.1531, 0.5005], ["O", 0.4905, 0.5416, 0.7108], ["Al", 0.2135, 0.51, 0.8517], ["O", 0.2582, 0.9009, 0.2512], ["Sc", 0.381, 0.2128, 0.1982], ["O", 0.0788, 0.3732, 0.0496], ["O", 0.6719, 0.6971, 0.4735], ["Sc", 0.2171, 0.7225, 0.1898], ["O", 0.4093, 0.9627, 0.5372], ["O", 0.8411, 0.8462, 0.2589], ["O", 0.4373, 0.2662, 0.0397], ["Sc", 0.0002, 0.8776, 0.6261], ["O", 0.8524, 0.1563, 0.3271], ["Sc", 0.6093, 0.1662, 0.7951], ["O", 0.8627, 0.3906, 0.4813], ["O", 0.6826, 0.397, 0.2637], ["Al", 0.9654, 0.4511, 0.9707], ["O", 0.1232, 0.2786, 0.5368], ["Sc", 0.8317, 0.7757, 0.4345], ["O", 0.54, 0.1189, 0.2641], ["O", 0.5811, 0.7787, 0.6789], ["O", 0.4142, 0.2338, 0.5319], ["O", 0.3715, 0.4566, 0.5144], ["O", 0.3409, 0.4973, 0.9515], ["Sc", 0.4019, 0.3801, 0.6778], ["Al", 0.5339, 0.7277, 0.2044], ["Sc", 0.1248, 0.1002, 0.8096], ["Al", 0.899, 0.1701, 0.732], ["O", 0.0394, 0.4937, 0.6258], ["Al", 0.1268, 0.2239, 0.0378], ["O", 0.6876, 0.3169, 0.6971], ["O", 0.0458, 0.4058, 0.3454], ["Sc", 0.1162, 0.4653, 0.2022], ["O", 0.1261, 0.9437, 0.9007], ["O", 0.0538, 0.7672, 0.7608], ["O", 0.4601, 0.7555, 0.9017], ["Sc", 0.6992, 0.2189, 0.2634], ["Al", 0.4764, 0.3939, 0.9543], ["O", 0.4585, 0.2794, 0.8189], ["O", 0.6398, 0.2309, 0.452], ["Sc", 0.9639, 0.6184, 0.7234], ["O", 0.1943, 0.1996, 0.1764], ["O", 0.9775, 0.0334, 0.7163]]}, "structure_after_r2scan": {"lattice_angstrom": [[11.144, -0.057, 0.104], [-0.057, 11.197, 0.113], [0.104, 0.113, 11.364]], "sites_fractional": [["O", 0.9177, 0.9392, 0.4655], ["Sc", 0.7438, 0.8641, 0.0767], ["Sc", 0.9782, 0.2532, 0.4264], ["O", 0.3674, 0.0626, 0.0872], ["O", 0.7499, 0.2492, 0.0926], ["O", 0.7873, 0.1493, 0.8472], ["O", 0.493, 0.042, 0.8936], ["Sc", 0.9335, 0.0022, 0.2976], ["O", 0.6253, 0.4155, 0.9089], ["O", 0.4233, 0.3632, 0.2766], ["O", 0.064, 0.9888, 0.1742], ["O", 0.8073, 0.8676, 0.6463], ["O", 0.2179, 0.7465, 0.0065], ["O", 0.091, 0.1047, 0.3749], ["O", 0.26, 0.6514, 0.8142], ["Sc", 0.4097, 0.7091, 0.7243], ["Sc", 0.5448, 0.8236, 0.4955], ["O", 0.207, 0.7051, 0.3783], ["O", 0.9999, 0.1467, 0.9841], ["Sc", 0.6411, 0.5923, 0.6313], ["Sc", 0.3391, 0.5935, 0.4226], ["Al", 0.1803, 0.7985, 0.8523], ["Sc", 0.4377, 0.9696, 0.2103], ["Sc", 0.4979, 0.3638, 0.4314], ["Al", 0.7423, 0.4135, 0.8075], ["O", 0.6435, 0.0293, 0.6831], ["Al", 0.1857, 0.0569, 0.2514], ["Al", 0.3883, 0.1542, 0.9474], ["Al", 0.4272, 0.5077, 0.1996], ["O", 0.4994, 0.5869, 0.3176], ["O", 0.5495, 0.871, 0.1013], ["O", 0.2736, 0.5318, 0.2411], ["O", 0.6382, 0.4582, 0.5073], ["O", 0.8604, 0.6141, 0.346], ["O", 0.249, 0.1028, 0.6783], ["Al", 0.1038, 0.3576, 0.6668], ["O", 0.6451, 0.967, 0.4461], ["O", 0.5308, 0.4835, 0.0876], ["O", 0.8237, 0.021, 0.069], ["Sc", 0.5087, 0.0957, 0.4468], ["O", 0.8689, 0.5214, 0.0778], ["Al", 0.838, 0.1655, 0.9945], ["O", 0.7839, 0.5501, 0.7323], ["O", 0.8449, 0.1902, 0.5847], ["Al", 0.6825, 0.8817, 0.7397], ["O", 0.8523, 0.37, 0.9066], ["O", 0.4033, 0.6744, 0.1293], ["O", 0.9502, 0.6963, 0.5496], ["Sc", 0.7095, 0.4262, 0.0745], ["Sc", 0.8925, 0.6746, 0.1717], ["Al", 0.7355, 0.3201, 0.5469], ["Al", 0.2963, 0.9596, 0.6465], ["O", 0.899, 0.7942, 0.0334], ["O", 0.2353, 0.3998, 0.7436], ["O", 0.1767, 0.926, 0.5473], ["Sc", 0.9965, 0.9501, 0.0218], ["O", 0.2326, 0.1872, 0.9268], ["Al", 0.5237, 0.892, 0.9436], ["Sc", 0.7752, 0.0254, 0.5457], ["O", 0.4732, 0.8237, 0.3245], ["O", 0.0649, 0.6292, 0.1852], ["Sc", 0.9751, 0.5278, 0.4572], ["Sc", 0.6869, 0.5567, 0.3444], ["O", 0.6758, 0.8766, 0.8951], ["O", 0.3037, 0.8601, 0.759], ["Sc", 0.285, 0.8535, 0.4237], ["Al", 0.3529, 0.6656, 0.9773], ["O", 0.0539, 0.529, 0.8664], ["O", 0.023, 0.2585, 0.7593], ["O", 0.6837, 0.6868, 0.1885], ["O", 0.327, 0.0901, 0.3419], ["O", 0.3868, 0.7233, 0.5365], ["Sc", 0.2311, 0.1465, 0.4995], ["O", 0.487, 0.5374, 0.7123], ["Al", 0.2117, 0.5075, 0.8524], ["O", 0.2583, 0.9016, 0.2499], ["Sc", 0.3833, 0.2158, 0.1958], ["O", 0.0789, 0.3751, 0.0473], ["O", 0.6719, 0.6952, 0.474], ["Sc", 0.2177, 0.7231, 0.1919], ["O", 0.4119, 0.9608, 0.5364], ["O", 0.8511, 0.8444, 0.2626], ["O", 0.4366, 0.2741, 0.0381], ["Sc", 0.0011, 0.8803, 0.6252], ["O", 0.8519, 0.1568, 0.3306], ["Sc", 0.6093, 0.1596, 0.7927], ["O", 0.8634, 0.3915, 0.4834], ["O", 0.6855, 0.4006, 0.2607], ["Al", 0.9635, 0.4526, 0.9717], ["O", 0.122, 0.2746, 0.5387], ["Sc", 0.835, 0.7751, 0.4354], ["O", 0.5409, 0.1207, 0.2632], ["O", 0.5811, 0.7746, 0.6775], ["O", 0.4121, 0.2284, 0.5293], ["O", 0.3706, 0.4536, 0.5181], ["O", 0.3381, 0.4995, 0.9539], ["Sc", 0.4027, 0.374, 0.6806], ["Al", 0.5315, 0.7296, 0.2072], ["Sc", 0.1257, 0.1024, 0.81], ["Al", 0.8983, 0.1671, 0.7304], ["O", 0.0449, 0.4938, 0.621], ["Al", 0.1277, 0.2252, 0.037], ["O", 0.6859, 0.3174, 0.6982], ["O", 0.0472, 0.4046, 0.3461], ["Sc", 0.1184, 0.4604, 0.2012], ["O", 0.1235, 0.9429, 0.8978], ["O", 0.0531, 0.7675, 0.7574], ["O", 0.4585, 0.7558, 0.901], ["Sc", 0.7008, 0.2213, 0.2651], ["Al", 0.4755, 0.4065, 0.9613], ["O", 0.4546, 0.2653, 0.8184], ["O", 0.6407, 0.2301, 0.4532], ["Sc", 0.9658, 0.6169, 0.7181], ["O", 0.1953, 0.2048, 0.1749], ["O", 0.9791, 0.0333, 0.7156]]}, "run_times": ["r²SCAN and HSE06 on the channel's crystal in our DFT code (8 atoms): 26 s on 16 vCPUs (Intel Xeon).", "melt and quench of the insulator on the channel with PET-MAD, 10 runs (229 atoms): 673 to 4,716 s each on 16 vCPUs (AMD EPYC, Intel Xeon).", "r²SCAN relaxation of the stack in our DFT code, 10 runs (229 atoms): 93 to 217 s each on 16 vCPUs (AMD EPYC).", "melt, quench and vibrations of the glass with PET-MAD, on its energy's gradient, 6 runs (115 atoms): 2,485 to 3,586 s each on 4 vCPUs (AMD EPYC, Intel Xeon).", "r²SCAN relaxation of the glass in our DFT code, 6 runs (115 atoms): 96 to 172 s each on 16 vCPUs (AMD EPYC, Intel Xeon).", "levels of the glass in our DFT code, once with HSE06 and twice with dielectric-dependent PBE0, 6 runs (115 atoms): 283 to 730 s each on 16 vCPUs (AMD EPYC, Intel Xeon)."]}